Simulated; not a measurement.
{"formula": "(C2H6OS)(CH2Cl2)", "space_group": "P-1", "property": "band gap under pressure", "method": {"name": "r²SCAN+rVV10, from cells of slightly less and more volume with the shape and atoms relaxed, at 0 K", "program": "dft", "known_error": "In our tests of r²SCAN on nine mostly stiff crystals without moments, the gap's dE/d ln V was on average 1.0 eV from the measured one and its dE/dP 7 meV per GPa, though a soft crystal's error per GPa can be many times that."}, "notes": ["Its molecules, chains or layers are only weakly bound to one another, so the modulus, and any slope per GPa, is rough.", "The remaining notes are on the crystal's structure and ground state.", "In a crystal of molecules, the gap in r²SCAN+rVV10 was typically 35 to 45% narrower than by G₀W₀ in our tests."], "caution": "Some of these results are doubtful; see the notes after them.", "structure": {"cell": {"a": 6.628, "b": 7.522, "c": 7.705, "alpha": 80.47, "beta": 79.09, "gamma": 65.64}, "sites": [["C", "2i", 0.0395, 0.4226, 0.2775], ["C", "2i", 0.2345, 0.0318, 0.8546], ["C", "2i", 0.4052, 0.47, 0.325], ["H", "2i", 0.0523, 0.44, 0.6619], ["H", "2i", 0.0568, 0.5963, 0.8131], ["H", "2i", 0.0837, 0.2973, 0.3781], ["H", "2i", 0.1136, 0.154, 0.9261], ["H", "2i", 0.2924, 0.8929, 0.9365], ["H", "2i", 0.2861, 0.605, 0.3804], ["H", "2i", 0.4355, 0.3439, 0.4248], ["H", "2i", 0.438, 0.5173, 0.7339], ["O", "2i", 0.2226, 0.6181, 0.0281], ["S", "2i", 0.2924, 0.429, 0.1484], ["Cl", "2i", 0.0965, 0.0045, 0.6891], ["Cl", "2i", 0.47, 0.0876, 0.7574]], "relaxed_in": "r²SCAN+rVV10", "starting_structure": "a measured one from the Crystallography Open Database"}, "values": {"gap_slope_with_pressure_meV_per_GPa": -86.3, "gap_slope_with_log_volume_eV": 0.84, "least_direct_gap_slope_with_log_volume_eV": 0.92, "hydrostatic_bulk_modulus_GPa": 9.8}, "ground_state": {"method": "r²SCAN+rVV10", "program": "dft", "energy_above_hull_meV_per_atom": 179, "band_gap_eV": 4.04, "magnetic_order": "none"}, "notes_on_the_results": {"notes": ["With 2% less and more volume (steps of 0.02 in ln V), and the shape and atoms relaxed, the pressure changes by +0.21 and −0.18 GPa, which is a bulk modulus of 9.8 GPa. Each 1% of volume changes a by 0.20%, b by 0.49% and c by 0.40%, and the angles too.", "The r²SCAN+rVV10 gap changes by −17 meV when squeezed and by +17 meV when stretched, so dE/d ln V is 0.84 eV and dE/dP is −86.3 meV per GPa.", "The least direct gap changes by −19 meV when squeezed and by +18 meV when stretched, so its dE/d ln V is 0.92 eV and its dE/dP is −94.2 meV per GPa.", "A slope of under 1 eV in the volume is within the method's error, so even its sign is unsure.", "The remaining notes are on the crystal's structure and ground state.", "Its volume ends 7% smaller than in the measured structure from which it began. The calculation leaves out thermal and zero-point expansion."]}, "run_times": {"this_property": ["r²SCAN+rVV10 relaxation in a fixed cell, 11 runs (30 atoms, 120 k-points): from 17 s (1 step) to 70 s (9 steps) on 16 vCPUs (Intel Xeon), summing to 7.9 min.", "r²SCAN+rVV10 single point with band energies, 3 runs (30 atoms, 36 k-points): from 12 s (bands at 99 k-points) to 24 s (bands at 81 k-points) on 16 vCPUs (Intel Xeon), summing to 48 s.", "Together these used 2.3 vCPU-hours."]}}